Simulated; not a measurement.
{"formula": "Mg5Si2O8F2", "space_group": "P2_1/c", "property": "band gap", "method": {"name": "HSE06, without phonons or spin–orbit coupling, but for the values that name the coupling", "program": "dft"}, "structure": {"cell": {"a": 7.784, "b": 4.726, "c": 10.232, "beta": 109.22}, "sites": [["Mg", "2a", 0, 0, 0], ["Mg", "4e", 0.1983, 0.0077, 0.3282], ["Mg", "4e", 0.4202, 0.0077, 0.1128], ["Si", "4e", 0.2041, 0.5768, 0.1443], ["O", "4e", 0.026, 0.725, 0.1678], ["O", "4e", 0.2066, 0.2353, 0.1453], ["O", "4e", 0.2079, 0.7218, 0.9991], ["O", "4e", 0.3762, 0.731, 0.2604], ["F", "4e", 0.3944, 0.2235, 0.9399]], "relaxed_in": "r²SCAN", "starting_structure": "a measured one from the Crystallography Open Database"}, "values": {"band_gap_eV": 7.02, "gap_type": "direct", "valence_top_at": "Γ", "conduction_bottom_at": "Γ", "least_direct_gap_eV": 7.02, "band_gap_with_spin_orbit_eV": 7.02}, "ground_state": {"method": "r²SCAN", "program": "dft", "energy_above_hull_meV_per_atom": 0, "band_gap_eV": 5.97, "magnetic_order": "none"}, "notes_on_the_results": {"notes": ["Spin–orbit coupling doesn't change the gap in r²SCAN on this structure, and so is taken not to change HSE06's."], "on_the_method": {"known_error": "In our tests on 19 crystals other than halides to which it gave over 6 eV, HSE06 missed the measured gap, mostly an edge of absorption, by 0.65 eV on average, and was usually too narrow."}}, "run_times": {"this_property": ["HSE06 single point (34 atoms, 18 k-points): 20 s on 16 vCPUs (Intel Xeon).", "r²SCAN+SOC single point with band energies (34 atoms, 32 k-points, with a search for the band edges over many further k-points): 26 s on 16 vCPUs (AMD EPYC).", "Together these used 12 vCPU-minutes.", "Of these, the runs added for a study of the band edges with spin–orbit coupling (methods run: r²SCAN+SOC) used 6.9 vCPU-minutes.", "A calculation may also rest on runs that weren't added for it."]}}